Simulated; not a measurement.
{"formula": "Fe3Ir4Al8", "space_group": "Pm-3m", "property": "Mössbauer parameters", "of": {"nucleus": "193Ir"}, "method": {"name": "r²SCAN", "program": "our DFT code", "known_error": "In our tests its isomer shifts missed 7 measured ones by 0.12 mm/s on average, of a range of 2.5, but none was in an alloy."}, "notes": ["The parameters are for atoms at rest. They are calculated with harder PAW data than usual. Velocities are for the γ ray of 73 keV. The splitting has the sign of eQVzz, for the ground level's tabulated quadrupole moment Q of +751 mb (Stone, IAEA, INDC(NDS)-0833, 2021). A site's number counts its element's sites in the structure's order.", "The hyperfine field rests on the calculated magnetic order, leaves out its orbital and dipolar parts, which can be as large, and isn't given as a value. It has hardly been tested at this nucleus, and may be several times off.", "The isomer shift is against Ir metal, from the density at the nucleus by a straight line that is fitted to the measured shifts of 7 sites. So few sites make the known error itself unsure, and five of them are complex ions, which we calculated in salts of our own choice. We have compared this nucleus's splitting with measurement in only one oxide, where they agreed.", "Spin–orbit coupling is left out, which can move the gradients at and beside Ir. In our tests it moved some heavy elements' by next to nothing, and Bi's in Bi₂Se₃ by over half.", "The gradients are those of the magnetic state, whose order, uneven filling of the orbitals or slight distortion can give a site a gradient or an asymmetry that the structure's symmetry forbids.", "In our repeats, our DFT code's and VASP's largest splittings of this nucleus differed by over a quarter in 8 of 34 crystals.", "The remaining notes are on the crystal's structure and ground state.", "r²SCAN puts the magnetic metals Cr, Fe and Co too low in energy beside many of their compounds, so one that has been made can seem unstable, most of all where that element is among its competing phases.", "r²SCAN can give a metal moments that are too large, or that the real one lacks, and can choose the wrong order."], "caution": "Some of these results are doubtful; see the notes after them.", "structure": {"cell": {"a": 5.86}, "sites": [["Fe", "3c", 0, 0.5, 0.5], ["Ir", "1b", 0.5, 0.5, 0.5], ["Ir", "3d", 0.5, 0, 0], ["Al", "8g", 0.252, 0.252, 0.252]], "relaxed_in": "r²SCAN", "starting_structure": "a guess, made by putting other elements into another crystal's structure, and relaxing or resizing it with learned potentials"}, "values": {"sites": {"Ir1": {"isomer_shift_mm_per_s": 0.56, "contact_hyperfine_field_T": null}, "Ir2": {"isomer_shift_mm_per_s": 0.68, "contact_hyperfine_field_T": null}}, "mean_isomer_shift_mm_per_s": 0.65}, "ground_state": {"method": "r²SCAN", "program": "our DFT code", "energy_above_hull_meV_per_atom": 18, "magnetic_order": "antiferromagnetic"}, "notes_on_the_results": {"notes": ["At Ir1, a coarser mesh of k-points changes the quadrupole splitting by 0.01 mm/s.", "So its gradient, in 10²¹ V/m², isn't given as a value: Vzz = +0.128 along ⟨111⟩ (towards a neighbouring Al) and η = 0.", "At Ir1 the calculation gives a contact hyperfine field of zero.", "At Ir2 the calculation gives a contact hyperfine field of zero.", "By Löwdin's projections, Ir1's d orbitals hold 8.24 electrons, and dxy + dx²−y² − (dxz + dyz)/2 − dz² is 0.00, with z along the axis of Vzz; Ir2's d orbitals hold 8.28 electrons, and dxy + dx²−y² − (dxz + dyz)/2 − dz² is −0.16, with z along the axis of Vzz. These counts move charge from anions to cations, so they compare only between sites with like neighbours, and to about 0.03 electron. A positive imbalance makes Vzz more positive, but uneven p orbitals, which aren't counted, often outweigh it.", "The structure's symmetry would allow no gradient at Ir1, but the magnetic order, or a distortion too slight to be shown, breaks that symmetry."]}, "run_times": {"this_property": ["Our DFT code, r²SCAN single point with electric field gradients, 2 runs (30 atoms, spin-polarised, 800 eV cutoff): 95 s (5×5×5 k-mesh) and 3.5 min (7×7×7 k-mesh) on 16 vCPUs (AMD EPYC).", "Our DFT code, r²SCAN single point (30 atoms, 6×6×6 k-mesh, spin-polarised): 49 s on 16 vCPUs (AMD EPYC).", "Together these used 95 vCPU-minutes."]}}